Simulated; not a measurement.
{"formula": "MnNb4O12", "space_group": "P1", "property": "a calculation that gave no result", "of": {"calculation": "a switching path"}, "method": {"name": "a switching path, for the crystal as relaxed in r²SCAN+U (U = 1.7 eV on Mn)", "program": "The DFT code for the ground state"}, "notes": ["The remaining notes are on the crystal's structure and ground state.", "In our tests on oxides, the gap in r²SCAN with a U missed measured ones by 0.5 eV on average, and was about as often too wide as too narrow.", "r²SCAN+U can choose the wrong magnetic order, or give one to a crystal that really has none."], "structure": {"cell": {"a": 5.067, "b": 5.544, "c": 7.592, "alpha": 83.86, "beta": 88.9, "gamma": 89.72}, "sites": [["Mn", "1a", 0.0003, -0.001, 0.0002], ["Nb", "1a", 0.0119, 0.6032, 0.7944], ["Nb", "1a", 0.4707, 0.1175, 0.2945], ["Nb", "1a", 0.5098, 0.1384, 0.7801], ["Nb", "1a", 0.9732, 0.6076, 0.3171], ["O", "1a", 0.1029, 0.6827, 0.0587], ["O", "1a", 0.1865, 0.9547, 0.7784], ["O", "1a", 0.1899, 0.3416, 0.3588], ["O", "1a", 0.2998, 0.8417, 0.3687], ["O", "1a", 0.3232, 0.138, 0.055], ["O", "1a", 0.3353, 0.4616, 0.7553], ["O", "1a", 0.6047, 0.1281, 0.5534], ["O", "1a", 0.6851, 0.4496, 0.2565], ["O", "1a", 0.7236, 0.8578, 0.8804], ["O", "1a", 0.8155, 0.9711, 0.2159], ["O", "1a", 0.8363, 0.3024, 0.8892], ["O", "1a", 0.8769, 0.6437, 0.5706]], "relaxed_in": "r²SCAN+U (U = 1.7 eV on Mn)", "starting_structure": "a calculated one from the Materials Project"}, "ground_state": {"method": "r²SCAN+U", "program": "dft", "energy_above_hull_meV_per_atom": 53, "magnetic_order": "antiferromagnetic"}, "notes_on_the_results": {"notes": ["The polarisation would be the change from a reference, a non-polar structure halfway to the reversed crystal, and each near one that DFT was given couldn't be relaxed, or changed too far as it relaxed. The search went on to far references, which take a large shear, or a shift of over 1.2 Å for some atom or 0.56 Å as a root mean square. A far one, in space group C2/m, lies 78.6 meV per atom above the crystal. It gives no polarisation, since its moments aren't the crystal's. A far one, in space group P-1, lies 79.5 meV per atom above the crystal. It gives no polarisation, since it came out with no gap, or one under 0.15 eV, which in a magnet may be a failing of the calculation. Of six far references that were found, DFT was given only the two that a learned potential, PET-OMat, chose after relaxing each itself. No value here is the potential's."]}, "run_times": {"this_calculation": ["r²SCAN+U relaxation, 6 runs (34 atoms, spin-polarised): from 31 s (45 k-points, 2 steps) to 55 s (96 k-points, 2 steps) on 16 vCPUs (AMD EPYC), summing to 4.7 min.", "r²SCAN+U single point, 2 runs (34 atoms, 96 k-points, spin-polarised): 38 to 52 s each on 16 vCPUs (AMD EPYC).", "The learned potential PET-OMat, screening of polarisation-switching paths (34 atoms, 6 paths): 39 s on 4 vCPUs (Intel Xeon).", "r²SCAN+U single point with band energies, 4 runs (34 atoms, 96 k-points, spin-polarised): from 54 s (bands at 39 k-points) to 2.2 min (bands at 197 k-points) on 16 vCPUs (AMD EPYC), summing to 6.1 min.", "Together these used 3.3 vCPU-hours."]}}